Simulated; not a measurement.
{"formula": "Sc4Pd3Ga", "space_group": "R-3m", "property": "vacancy", "of": {"defect": "Sc vacancy", "site": ["Sc", "6c", 0, 0, 0.3732], "charge": 0}, "method": {"name": "r²SCAN supercell, relaxed in a fixed cell", "program": "dft", "known_error": "In 25 pure metals the vacancy's energy was 0.3 eV from the measured one on average and up to 1.1 eV off; no alloy or metallic compound was checked, and of magnetic compounds only two oxides, whose O vacancies were 0.3 and 0.9 eV too high."}, "notes": ["It is in a supercell of 48 atoms that repeats every 9.4 Å.", "In the compound the chemical potential of Sc is at most its element's, and wherever it is lower, the vacancy costs less by as much.", "An element's sites are numbered in the order in which the structure lists them."], "structure": {"cell": {"a": 4.678, "c": 22.955}, "sites": [["Sc", "6c", 0, 0, 0.1224], ["Sc", "6c", 0, 0, 0.3732], ["Pd", "3a", 0, 0, 0], ["Pd", "6c", 0, 0, 0.2458], ["Ga", "3b", 0, 0, 0.5]], "relaxed_in": "r²SCAN", "starting_structure": "a calculated one from the Alexandria database"}, "values": {"formation_energy_with_its_atom_put_in_its_element_eV": 1.87, "the_same_with_no_atom_moved_eV": 2.62, "element_as": "hcp Sc (space group P6_3/mmc, ferromagnetic in r²SCAN, unlike the real metal; the moments lower that metal by about 40 meV per Sc atom)", "change_of_net_moment_muB": 0.0}, "ground_state": {"method": "r²SCAN", "program": "dft", "energy_above_hull_meV_per_atom": 1, "magnetic_order": "none"}, "notes_on_the_results": {"notes": ["Of the sites that DFT relaxed, the cheapest is Sc2.", "Relaxing moves the nearest atoms: 7 Pd by 0.29 Å outwards on average; 1 Ga by 0.20 Å outwards; 6 Sc by 0.21 to 0.40 Å inwards.", "One Pd lies 7.1 Å away, about as far as the supercell reaches, yet its bond to one Ga, which is 5.5 Å from the defect, goes from 3.25 to 3.47 Å. So the distortion may be that of the defect and its copies together, and a lone one's may differ. A learned potential (PET-OMat) gave DFT its first guesses, and found no other low minimum by pushing the atoms around this vacancy. From the undistorted crystal, DFT reached the same energy. Also relaxed: Sc1, 0.48 eV higher (its largest move is Sc's 0.51 Å). That comparison is only on the relaxation's coarser k-points."]}, "run_times": {"this_property": ["The learned potential PET-OMat, relaxations of a supercell with a vacancy (47 atoms, 2 defect positions): 65 s on 16 vCPUs (AMD EPYC).", "r²SCAN relaxation in a fixed cell, 6 runs (3×3×3 k-mesh): from 65 s (47 atoms, 5 steps) to 2.5 min (47 atoms, 8 steps) on 16 vCPUs, summing to 11 min.", "r²SCAN single point, 14 runs: from 42 s (8 atoms, 1,080 k-points) to 3.6 min (47 atoms, 180 k-points) on 16 vCPUs, summing to 24 min.", "r²SCAN single point (8 atoms, 162 k-points): 13 s on 4 vCPUs (AMD EPYC).", "Together these used 9.6 vCPU-hours.", "Its runs, timed or not, include those on the perfect crystal, but not any shared ones behind its element's energy."]}}